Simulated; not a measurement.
{"formula": "NiV(BO3)2", "space_group": "P-1", "property": "orbital make-up of the electronic states", "method": {"name": "r²SCAN+U (U = 2.4 eV on Ni and 1 eV on V), with Löwdin's projections of the states", "program": "our DFT code", "known_error": "In our tests on eleven compounds of Cr to Ni, VASP's U, which acts on other orbitals than our DFT code's, gave the d states 1 to 9 points more of the valence edge, in one made the lowest empty state another band's, and moved the d states' centre up by up to 0.4 eV and the anion's p down by up to 0.6 in the five where those were compared, while another choice of orbitals often changes a share by 10 to 60% of itself."}, "notes": ["Our DFT code projects the states on free atoms' orbitals, made orthogonal by Löwdin's method, and our own script averages over energy, so counts and shares are approximate.", "A shell's centre is the mean energy of the middle 80% of its filled states, over all its element's atoms, and its marks are the means around their 10% and 90% points. Its count includes its share of the bonds, so a formally empty shell has one too.", "What a shell has below the lowest energy that is counted, as in the 2s bands of N, O and F, is left out, so its count can be short.", "Energies are from the valence-band top, and states are counted down to −12 eV. A shell may have gaps between its marks, so its centre is a mean and needn't be a level. Weight in a distant band can pull a mark far out, and the centre too.", "The U lowers the filled states of the shell that it acts on and raises the empty ones, so these figures depend on its size.", "The shares of the highest filled and the lowest empty state are means over any states that are degenerate with them. Those within 0.3 eV can differ, since a flatter band nearby can outweigh that state.", "The rest of the states lies in shells that aren't named, such as most elements' outer s, or in no orbital, as between the atoms. Most metals' empty p shells aren't projected on, so their neighbours' counts and shares take in part of that weight.", "The remaining notes are on the crystal's structure and ground state.", "The crystal's structure is within 0.1 Å of space group R-3.", "In our tests on oxides, the gap in r²SCAN with a U missed measured ones by 0.5 eV on average, and was about as often too wide as too narrow.", "r²SCAN+U can choose the wrong magnetic order, or give one to a crystal that really has none.", "With a U, an order of the d orbitals can distort a crystal far more than it really does."], "caution": "The crystal's structure or ground state is in some doubt; see the notes after the results.", "structure": {"cell": {"a": 4.584, "b": 4.596, "c": 5.466, "alpha": 90.48, "beta": 114.58, "gamma": 119.59}, "sites": [["Ni", "1a", 0, 0, 0], ["V", "1g", 0, 0.5, 0.5], ["B", "2i", 0.4928, 0.2448, 0.7405], ["O", "2i", 0.1996, 0.466, 0.2607], ["O", "2i", 0.203, 0.2643, 0.7402], ["O", "2i", 0.4806, 0.9405, 0.742]], "relaxed_in": "r²SCAN+U (U = 2.4 eV on Ni and 1 eV on V)", "starting_structure": "a calculated one from the Open Quantum Materials Database"}, "values": {"filled_shells": {"Ni 3d": {"electrons_per_atom": 8.2, "centre_eV": -2.88, "lower_mark_eV": -5.6, "upper_mark_eV": -1.3}, "V 3d": {"electrons_per_atom": 2.9, "centre_eV": -3.29, "lower_mark_eV": -6.9, "upper_mark_eV": -0.1}, "B 2p": {"electrons_per_atom": 1.0, "centre_eV": -5.7, "lower_mark_eV": -7.0, "upper_mark_eV": -2.8}, "O 2p": {"electrons_per_atom": 5.0, "centre_eV": -4.01, "lower_mark_eV": -7.0, "upper_mark_eV": -1.4}}, "shares_within_0.3_eV_of_the_valence_band_top_percent": {"V 3d": 58, "O 2p": 35, "Ni 3d": 3, "B 2p": 2, "the rest": 2}, "shares_within_0.3_eV_of_the_conduction_band_bottom_percent": {"V 3d": 78, "O 2p": 17, "B 2p": 2, "Ni 3d": 1, "the rest": 2}, "shares_of_the_highest_filled_state_percent": {"V 3d": 54, "O 2p": 40, "Ni 3d": 3, "B 2p": 2, "the rest": 2}, "shares_of_the_lowest_empty_state_percent": {"V 3d": 82, "O 2p": 12, "Ni 3d": 2, "B 2p": 1, "the rest": 3}}, "ground_state": {"method": "r²SCAN+U", "program": "our DFT code", "energy_above_hull_meV_per_atom": 14, "magnetic_order": "antiferromagnetic"}, "notes_on_the_results": {"notes": ["The remaining notes are on the crystal's structure and ground state.", "The crystal's relaxation began in space group R-3 with 10 atoms in the primitive cell, and didn't keep that symmetry.", "The electrons with a U may settle in several states, and this is the lowest that a search found in this cell."]}, "run_times": {"this_property": ["Our DFT code, r²SCAN+U single point with density of states (20 atoms, 120 k-points, 1,056-point k-mesh for the density of states, spin-polarised): 68 s on 16 vCPUs (AMD EPYC)."]}}